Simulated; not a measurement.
{"formula": "CsB9H14", "space_group": "P-1", "property": "spin–orbit splittings at the band edges", "method": {"name": "r²SCAN with spin–orbit coupling", "program": "dft", "known_error": "In our tests on 11 semiconductors with no atom heavier than tellurium, r²SCAN's split-off energies were typically 5% under the measured ones (in Carrier and Wei, arXiv:cond-mat/0403409), while its gaps are usually too narrow, and its spin splittings have had only one test against measurement (Sakano et al., arXiv:1205.3005)."}, "notes": ["The bands, and so the gap, were made self-consistent with spin–orbit coupling, with no atom moved.", "The crystal has an inversion, which with time reversal keeps every level twofold, so no band's spins are split.", "Coordinates of k are in the reciprocal axes of the conventional cell.", "The remaining notes are on the crystal's structure and ground state.", "The gap in r²SCAN is typically 20 to 30% too narrow, by our tests."], "structure": {"cell": {"a": 5.717, "b": 8.786, "c": 9.808, "alpha": 87.53, "beta": 83.55, "gamma": 81.73}, "sites": [["Cs", "2i", 0.0887, 0.2814, 0.2844], ["B", "2i", 0.1127, 0.1405, 0.7712], ["B", "2i", 0.1391, 0.3148, 0.8521], ["B", "2i", 0.177, 0.3044, 0.6691], ["B", "2i", 0.2571, 0.1292, 0.9183], ["B", "2i", 0.2838, 0.1142, 0.6148], ["B", "2i", 0.3508, 0.9951, 0.7698], ["B", "2i", 0.3819, 0.3851, 0.7531], ["B", "2i", 0.4062, 0.296, 0.9179], ["B", "2i", 0.4655, 0.2757, 0.5813], ["H", "2i", 0.0305, 0.6058, 0.0946], ["H", "2i", 0.0782, 0.9013, 0.2215], ["H", "2i", 0.1806, 0.0809, 1.0268], ["H", "2i", 0.0342, 0.3855, 0.6084], ["H", "2i", 0.199, 0.0683, 0.5213], ["H", "2i", 0.2959, 0.8679, 0.785], ["H", "2i", 0.3385, 0.7318, 0.3821], ["H", "2i", 0.4505, 0.3592, 0.0145], ["H", "2i", 0.4166, 0.5158, 0.7409], ["H", "2i", 0.4303, 0.688, 0.1827], ["H", "2i", 0.4604, 0.3369, 0.4699], ["H", "2i", 0.4401, 0.0028, 0.2321], ["H", "2i", 0.5081, 0.1192, 0.5806], ["H", "2i", 0.482, 0.1473, 0.9281]], "relaxed_in": "r²SCAN", "starting_structure": "a measured one from the Crystallography Open Database"}, "values": {"r²SCAN_gap_without_the_coupling_eV": 4.06, "r²SCAN_gap_with_the_coupling_eV": 4.06, "valence_top_at": "near k = (−0.46, 0.12, 0.42)", "conduction_bottom_at": "near k = (0.48, 0.46, −0.07)", "valence_spin_splitting_meV": 0, "valence_spin_splitting_coefficient_α_eV_Å": 0, "conduction_spin_splitting_meV": 0, "conduction_spin_splitting_coefficient_α_eV_Å": 0}, "ground_state": {"method": "r²SCAN", "program": "dft", "energy_above_hull_meV_per_atom": 71, "magnetic_order": "none"}, "notes_on_the_results": {"notes": ["Without the coupling, neither edge is a threefold level that lies clear of the other bands, so no split-off energy is given."]}, "run_times": {"this_property": ["r²SCAN+SOC single point with band energies (48 atoms, 24 k-points, with a search for the band edges over many further k-points): 22 s on 16 vCPUs (AMD EPYC)."]}}